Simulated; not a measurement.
{"formula": "La4Ir3Ga", "space_group": "Pmm2", "property": "relaxed structure and formation energy", "method": {"name": "r²SCAN", "program": "our DFT code", "known_error": "On alloys and other crystals with few anions or none in our tests, it missed measured formation enthalpies by 0.05 eV per atom and volumes by 1.5% on average. Its competing phases and elements may have used any of our builds. Put on one zero, their energies agreed within 0.13 meV per atom in nine of ten, but about one magnetic run in fifty ended in another state."}, "notes": ["A learned potential took the relaxation's first steps, and DFT finished it. No distortion of lower symmetry was looked for, except any that an order of spins or orbitals brings, so the crystal may be unstable against one.", "The values with spin–orbit coupling rest on a further run, with no atom moved. All the others leave it out. In our tests on six compounds, our DFT code and VASP differed by 0.01 eV per atom on average in the coupling's effect on the formation energy.", "The hull is built from a list of measured and predicted phases of these elements, in the same method. Most of those were relaxed by a learned potential and then loosely by DFT, which in a few left the potential's cell as it was.", "In our tests the cohesive energies of 22 transition metals missed by 0.4 eV per atom on average, and a compound carries its elements' errors in proportion.", "The states at the Fermi level are averaged over about 0.1 eV.", "A label such as La1 counts that element's sites, in the structure's order.", "The formation energy is relative to double hcp La, fcc Ir and α-Ga.", "Our list of phases has no other structure of this formula, so none was compared."], "structure": {"cell": {"a": 4.057, "b": 4.44, "c": 11.074}, "sites": [["La", "1a", 0, 0, 0], ["La", "1b", 0, 0.5, 0.2957], ["La", "1c", 0.5, 0, 0.5083], ["La", "1d", 0.5, 0.5, 0.7706], ["Ir", "1a", 0, 0, 0.7357], ["Ir", "1b", 0, 0.5, 0.5525], ["Ir", "1c", 0.5, 0, 0.203], ["Ga", "1d", 0.5, 0.5, 0.0823]], "relaxed_in": "r²SCAN", "before_relaxation": {"source": "a calculated one from the Alexandria database", "space_group": "Pmm2", "cell": {"a": 4.054, "b": 4.452, "c": 11.154}, "sites": [["La", "1a", 0, 0, 0], ["La", "1b", 0, 0.5, 0.2954], ["La", "1c", 0.5, 0, 0.5101], ["La", "1d", 0.5, 0.5, 0.7709], ["Ir", "1a", 0, 0, 0.7372], ["Ir", "1b", 0, 0.5, 0.5532], ["Ir", "1c", 0.5, 0, 0.205], ["Ga", "1d", 0.5, 0.5, 0.0811]]}}, "values": {"formation_energy_eV_per_atom": -0.751, "energy_above_hull_meV_per_atom": 47, "cohesive_energy_eV_per_atom": 5.74, "band_gap_eV": 0.0, "states_at_fermi_level_per_eV_per_atom": 0.51, "unenhanced_sommerfeld_coefficient_mJ_per_K2_per_mol_of_atoms": 1.21, "density_g_per_cm3": 10.0, "volume_Å3_per_atom": 24.94, "magnetic_order": "none", "formation_energy_with_spin_orbit_eV_per_atom": -0.729, "band_gap_with_spin_orbit_eV": 0.0, "states_at_fermi_level_with_spin_orbit_per_eV_per_atom": 0.53, "dimensions_of_bonding": 3, "is_polar": true, "nearest_neighbours_Å": {"Ir–Ga": 2.59, "La–Ir": 2.84}, "neighbours": {"La1": "3 Ir (1 at 2.93 and 2 at 3.03 Å), 4 Ga at 3.14 Å and 8 La (4 at 3.94, 2 at 3.96 and 2 at 4.06 Å)", "La2": "5 Ir (1 at 2.84 and 4 at 3.18 Å), 2 Ga at 3.11 Å and 4 La at 3.82 Å", "La3": "7 Ir (4 at 3.05, 2 at 3.23 and 1 at 3.38 Å) and 6 La (2 at 3.66 and 4 at 3.82 Å)", "La4": "6 Ir (4 at 3.03 and 2 at 3.15 Å), 1 Ga at 3.45 Å and 6 La (2 at 3.66 and 4 at 3.94 Å)", "Ir1": "7 La (1 at 2.93, 4 at 3.03 and 2 at 3.23 Å) and 2 Ir at 3.01 Å", "Ir2": "7 La (1 at 2.84, 4 at 3.05 and 2 at 3.15 Å) and 2 Ir at 3.01 Å", "Ir3": "2 Ga at 2.59 Å (118° apart) and 7 La (2 at 3.03, 4 at 3.18 and 1 at 3.38 Å)", "Ga": "2 Ir at 2.59 Å (118° apart) and 7 La (2 at 3.11, 4 at 3.14 and 1 at 3.45 Å)"}, "lowest_mixture_of_other_formulas": [{"formula": "La4Ir3", "space_group": "I-43d", "share_of_atoms": 0.375, "formation_energy_eV_per_atom": -0.76, "structure_is_by_analogy": true}, {"formula": "La5Ir3Ga2", "space_group": "I2_13", "share_of_atoms": 0.357, "formation_energy_eV_per_atom": -0.796, "structure_is_by_analogy": true}, {"formula": "La2Ir2Ga", "space_group": "C2/c", "share_of_atoms": 0.268, "formation_energy_eV_per_atom": -0.852, "structure_is_from": "Alexandria"}], "energy_above_that_mixture_meV_per_atom": 47}, "notes_on_the_results": {"notes": ["No lower state came from starting with parallel or opposed spins."]}, "run_times": {"relaxation_and_ground_state": ["The learned potential PET-MAD, first guess at the structure, which DFT may not use (8 atoms): 16 s on 4 vCPUs (Intel Xeon).", "Our DFT code, r²SCAN single point, 10 runs (8 atoms): from 15 s (168 k-points, light settings) to 32 s (168 k-points, spin-polarised, light settings) on 4 vCPUs (AMD EPYC), summing to 4.5 min.", "Our DFT code, r²SCAN single point, 2 runs (16 atoms, 96 k-points, spin-polarised, light settings): 30 to 38 s each on 16 vCPUs (AMD EPYC).", "Our DFT code, r²SCAN relaxation (8 atoms, 210 k-points, 6 steps): 17 s on 16 vCPUs (AMD EPYC).", "Our DFT code, r²SCAN single point with band energies (8 atoms, 240 k-points, bands at 219 k-points): 18 s on 16 vCPUs (AMD EPYC).", "Our DFT code, r²SCAN single point with density of states (8 atoms, 147 k-points, 1,176-point k-mesh for the density of states): 13 s on 16 vCPUs (AMD EPYC).", "Our DFT code, r²SCAN+SOC single point with density of states (8 atoms, 147 k-points, 1,176-point k-mesh for the density of states): 65 s on 16 vCPUs (AMD EPYC).", "Together these used 67 vCPU-minutes."]}}